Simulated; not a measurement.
{"formula": "MnVBr4", "space_group": "P2/m", "property": "magnetic ordering temperature, exchange couplings and magnons", "method": {"name": "r²SCAN+U+rVV10 (U = 1.7 eV on Mn and 1 eV on V) fit to collinear orders' energies, with a classical Monte Carlo", "program": "The DFT code and UppASD 6.0.2", "known_error": "On oxides and fluorides with a U it was mostly too low, and came within a quarter of the measured ordering temperature for 7 of 9 in our first test but only 1 of 11 in a second, where it gave 0.1 to 2 times the measured one, and it was far too high for a ferromagnetic iodide."}, "notes": ["These values belong to the calculated collinear order, which may well not be the real one, and another order would have others.", "The couplings are from the energies of collinear orders, with the relaxed crystal held. 31 runs were made, in cells of up to 24 atoms. The k-meshes have 16 to 60 points. The order's distortion, which is averaged out of the structure, is left out of these runs too. It lowers the calculated order, so the model can understate that order's stability and its ordering temperature.", "The model leaves out anisotropy, which can hold a collinear order against a small gain.", "The Curie–Weiss temperature is much rougher than an ordering temperature, and can have the wrong sign where couplings compete.", "A coupling's neighbours are the number of such pairs that an atom of its first site has, on average.", "With a U the couplings and magnons may still be too strong. Classical spins order too low, which can hide that in the temperature.", "The remaining notes are on the crystal's structure and ground state.", "In our tests on five chlorides and bromides, the gap in r²SCAN with a U was up to 1.5 eV too narrow.", "r²SCAN+U+rVV10 can choose the wrong magnetic order, or give one to a crystal that really has none."], "caution": "Some of these results are doubtful; see the notes after them.", "structure": {"cell": {"a": 6.608, "b": 3.819, "c": 6.23, "beta": 89.99}, "sites": [["Mn", "1a", 0, 0, 0], ["V", "1e", 0.5, 0.5, 0], ["Br", "2m", 0.3375, 0, 0.2406], ["Br", "2n", 0.1707, 0.5, 0.7563]], "relaxed_in": "r²SCAN+U+rVV10 (U = 1.7 eV on Mn and 1 eV on V)", "starting_structure": "a guess, made by putting other elements into another crystal's structure, and relaxing or resizing it with learned potentials"}, "values": {"neel_temperature_K": null, "mean_field_temperature_K": null, "curie_weiss_temperature_K": -34, "model_keeps_the_order": false, "magnon_bandwidth_meV": null, "mean_spins_with_what_they_induce_μB": {"Mn": 5.0, "V": 3.0}, "chief_couplings": [{"pair": "Mn–V", "distance_Å": 3.82, "neighbours": 4, "spins": "75% opposed", "J_meV": -1.72}, {"pair": "Mn–V", "distance_Å": 6.61, "neighbours": 4, "spins": "25% opposed", "J_meV": -0.05}, {"pair": "Mn–Mn", "distance_Å": 3.82, "neighbours": 2, "spins": "half opposed", "J_meV": 0.4}, {"pair": "Mn–Mn", "distance_Å": 7.31, "neighbours": 4, "spins": "half opposed", "J_meV": -0.08}, {"pair": "Mn–Mn", "distance_Å": 7.63, "neighbours": 4, "spins": "half opposed", "J_meV": -0.25}, {"pair": "V–V", "distance_Å": 3.82, "neighbours": 2, "spins": "half opposed", "J_meV": -2.81}, {"pair": "V–V", "distance_Å": 6.61, "neighbours": 2, "spins": "half opposed", "J_meV": -0.11}, {"pair": "V–V", "distance_Å": 7.63, "neighbours": 2, "spins": "opposed", "J_meV": -0.37}, {"pair": "V–V", "distance_Å": 7.63, "neighbours": 4, "spins": "half opposed", "J_meV": -0.28}]}, "ground_state": {"method": "r²SCAN+U+rVV10", "program": "dft", "energy_above_hull_meV_per_atom": 0, "magnetic_order": "antiferromagnetic"}, "notes_on_the_results": {"notes": ["They are fitted to E = −Σ J e·e over pairs of unit vectors, so a positive J favours parallel spins. There are 16 couplings, out to 7.6 Å, which take in those of longer bonds. Of the couplings, 7 are too small to tell from none, and taken as none. The fit misses the energies by 0.06 meV per spin, where those energies span 7.5 meV per spin.", "All of one atom's couplings add up to: Mn +3.35, V +4.09 meV. In such a sum each counts as positive where it favours this order. In the model, parallel spins lie 7.5 meV per spin above this order, with the structure held.", "Cooled in UppASD, the model ends in a spiral or canted state, 0.72 meV per spin below this order. That gain is 27.8% of the cooled state's energy. In that state the Mn–V pairs at 3.82 Å that are parallel in this order have a mean cosine of −0.59, and the Mn–V pairs at 3.82 Å that are opposed in this order have a mean cosine of −0.53.", "In a classical Monte Carlo (UppASD) the cooled state orders at 5.6 K, against 22 K in mean field. Since that state isn't the collinear order that was calculated, neither of its temperatures is given as a value. In one direction its order has next to no stiffness, since its layers or chains are hardly coupled or since couplings cancel, and a lone layer or chain of such spins never quite orders. So the Monte Carlo's figure is only an estimate: the temperature at which the order spreads across the finite sample that was simulated, or across one of its layers. Whether and where the real crystal orders would depend on its anisotropy and on quantum fluctuations, which are left out.", "With the same couplings, quantum spins that all had one S would have mean-field and Curie–Weiss temperatures (S + 1)/S times as large as these classical ones. But the model's moments differ in size, and if the real spins do too, no such factor holds.", "The remaining notes are on the crystal's structure and ground state.", "In its magnetic order, a distortion shifts atoms by up to 0.02 Å, which is averaged out in the structure that is given."]}, "run_times": {"this_property": ["r²SCAN+U+rVV10 single point, 17 runs (spin-polarised): from 7 s to 24 s (both of those: 24 atoms, 18 k-points) on 16 vCPUs, summing to 4.2 min.", "r²SCAN+U+rVV10 single point, 14 runs (spin-polarised): from 12 s (6 atoms, 60 k-points) to 30 s (12 atoms, 30 k-points) on 4 vCPUs (Intel Xeon), summing to 4.9 min.", "UppASD, classical Heisenberg Monte Carlo temperature scan with the model's ground state (8 spins and 72 couplings per cell, supercells of some thousands of spins): 35 s on 16 vCPUs (Intel Xeon).", "Together these used 96 vCPU-minutes."]}}